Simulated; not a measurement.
{"formula": "Hf2FeNi", "space_group": "P4/mmm", "property": "orbital make-up of the electronic states", "method": {"name": "r²SCAN, with Löwdin's projections of the states", "program": "our DFT code", "known_error": "In our tests on 61 crystals, our DFT code and VASP agreed within 0.05 eV on a centre and 1 point on a share nine times in ten, but another choice of orbitals often changes a share by 10 to 60% of itself, and typically moves a centre by 0.1 eV, or by 0.3 for an early metal's d and 0.7 for a metal's p."}, "notes": ["Our DFT code projects the states on free atoms' orbitals, made orthogonal by Löwdin's method, and our own script averages over energy, so counts and shares are approximate.", "A shell's centre is the mean energy of the middle 80% of its filled states, over all its element's atoms, and its marks are the means around their 10% and 90% points. Its count includes its share of the bonds, so a formally empty shell has one too.", "Energies are from the Fermi level, and states are counted down to −12 eV, or −17 for Hf 5d. A shell may have gaps between its marks, so its centre is a mean and needn't be a level. Weight in a distant band can pull a mark far out, and the centre too.", "Densities of states are of both spins, and are converged to about 5%, except beside narrow peaks and in dips. Those at the Fermi level are averaged over about 0.1 eV, so beside a steep edge they take in its tail.", "The rest of the states lies in shells that aren't named, such as most elements' outer s, or in no orbital, as between the atoms. Most metals' empty p shells aren't projected on, so their neighbours' counts and shares take in part of that weight.", "These states are calculated without spin–orbit coupling, which would split Hf 5d.", "The remaining notes are on the crystal's structure and ground state.", "r²SCAN puts the magnetic metals Cr, Fe and Co too low in energy beside many of their compounds, so one that has been made can seem unstable, most of all where that element is among its competing phases.", "r²SCAN can give a metal moments that are too large, or that the real one lacks, and can choose the wrong order."], "values": {"filled_shells": {"Hf 5d": {"electrons_per_atom": 3.1, "centre_eV": -2.59, "lower_mark_eV": -4.4, "upper_mark_eV": -0.7}, "Fe 3d": {"electrons_per_atom": 6.9, "centre_eV": -1.8, "lower_mark_eV": -3.3, "upper_mark_eV": -0.7}, "Ni 3d": {"electrons_per_atom": 8.8, "centre_eV": -2.43, "lower_mark_eV": -3.5, "upper_mark_eV": -1.2}}, "states_at_the_fermi_level_per_eV_per_atom": 0.68, "mean_states_per_eV_per_atom_in_ranges_from_the_fermi_level": {"−1.5 to 0 eV": 0.95, "−0.3 to 0 eV": 0.6, "0 to 0.3 eV": 0.75, "0 to 1.5 eV": 0.75}, "shares_at_the_fermi_level_percent": {"Hf 5d": 45, "Ni 3d": 20, "Fe 3d": 17, "the rest": 18}, "states_at_the_fermi_level_per_eV_per_atom_of_its_element": {"Hf 5d": 0.61, "Fe 3d": 0.45, "Ni 3d": 0.54}}, "structure": {"cell": {"a": 3.178, "c": 6.249}, "sites": [["Hf", "2g", 0, 0, 0.2463], ["Fe", "1c", 0.5, 0.5, 0], ["Ni", "1d", 0.5, 0.5, 0.5]], "relaxed_in": "r²SCAN", "starting_structure": "a calculated one from the Alexandria database"}, "ground_state": {"method": "r²SCAN", "program": "our DFT code", "energy_above_hull_meV_per_atom": 67, "magnetic_order": "ferromagnetic"}, "notes_on_the_results": {"notes": ["Within 1.5 eV of the Fermi level the density of states, per eV and atom and averaged over about 0.1 eV, is highest (1.70) at the lower end of that range. Within 1.5 eV of the Fermi level it is lowest (0.44) at +1.35 eV."]}, "run_times": {"this_property": ["Our DFT code, r²SCAN single point with density of states (4 atoms, 726 k-points, 4,851-point k-mesh for the density of states, spin-polarised): 52 s on 4 vCPUs (AMD EPYC)."]}}